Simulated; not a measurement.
{"formula": "HfTiN2", "space_group": "I4_1/amd", "property": "electron–phonon coupling and superconductivity", "method": {"name": "Harmonic phonons and their coupling to the electrons by linear response in r²SCAN, without spin–orbit coupling, and then the isotropic Eliashberg equations, with an assumed μ* of 0.13, the conventional value (arXiv:cond-mat/9604124), which we take at the phonons' root mean square energy", "program": "dft", "known_error": "In our tests on 39 superconductors it gave 0.3 to 5.5 times the measured transition temperature, and typically 1.3 times, on 20 its λ was typically 1.5 times the value inferred from experiment, and a few metals that hardly superconduct, or don't, got transitions of up to 12 K."}, "notes": ["The mesh of phonons stands for a supercell 12 Å wide. The electrons' smearing of 0.4 eV, with which the phonons were calculated, can hide a weak charge-density wave. For the sums over the Fermi surface, the phonons and their coupling were interpolated onto a much denser mesh.", "Our own script gets the gap at 0 K, which is Δ and not 2Δ, from the isotropic transition by Mitrović's fit, the coherence length from that gap, and the penetration depth from λ and the plasma energy, as means over directions for a crystal without defects."], "structure": {"origin_choice": 2, "cell": {"a": 4.407, "c": 8.779}, "sites": [["Hf", "4a", 0, 0.75, 0.125], ["Ti", "4b", 0, 0.25, 0.375], ["N", "8e", 0, 0.25, 0.1267]], "relaxed_in": "r²SCAN", "starting_structure": "a calculated one from the Alexandria database"}, "values": {"electron_phonon_coupling_lambda": 0.98, "lambda_by_the_element_that_moves": {"Hf": 0.39, "Ti": 0.39, "N": 0.2}, "three_lowest_branches_share_of_lambda_percent": 24, "most_strongly_coupled_share_of_the_zone_that_gives_half_of_lambda_percent": 36, "superconducting_temperature_K": 15, "superconducting_temperature_at_other_mu_star_K": {"0.10": 18, "0.16": 12}, "superconducting_temperature_anisotropic_K": 16, "superconducting_temperature_by_mcmillans_formula_K": 16, "superconducting_temperature_by_allen_and_dynes_formula_K": 17, "superconducting_gap_meV": 2.5, "gap_spread_percent": 40, "london_penetration_depth_nm": 38, "coherence_length_nm": 32, "sommerfeld_coefficient_with_phonon_enhancement_mJ_per_K2_per_mol_of_formula_units": 7.1, "states_of_both_spins_at_fermi_level_per_eV_per_atom": 0.38, "plasma_energy_eV": 7.3, "root_mean_square_fermi_speed_1e6_m_per_s": 0.76, "coupling_weighted_logarithmic_mean_phonon_energy_meV": 24, "coupling_weighted_root_mean_square_phonon_energy_meV": 34, "lambda_times_mean_square_phonon_energy_meV2": 1100, "phonon_energy_below_which_half_of_lambda_lies_meV": 22, "highest_phonon_energy_meV": 78}, "ground_state": {"method": "r²SCAN", "program": "dft", "energy_above_hull_meV_per_atom": 39, "magnetic_order": "none"}, "notes_on_the_results": {"notes": ["The anisotropic transition temperature is from equations that let the gap vary over the Fermi surface, and follow the density of states away from the Fermi level. At a quarter of that temperature, the middle 90% of the states at the Fermi level have gaps of 1.94 to 2.94 meV, a spread of 40% of their mean.", "With an eighth of the points on the mesh for the Fermi surface, λ comes out 2% lower, and the transition 0.3 K lower. The full mesh's density of states is within 3% of the converged one. The phonons' own mesh wasn't refined. At q = (0.5, 0, 0.5) in the reciprocal axes of the cell that is given, where a distortion would double the primitive cell, the phonons are merely interpolated, so an instability there could be missed. Correcting the interpolated phonons on a finer mesh of k-points moves λ by an estimated 17%, so it is rougher than usual."]}, "run_times": {"this_property": ["r²SCAN single point, 2 runs (8 atoms): 6 s (5×5×5 k-mesh) and 11 s (1,024 k-points) on 4 vCPUs (Intel Xeon).", "r²SCAN relaxation (8 atoms, 432 k-points, 4 steps): 12 s on 4 vCPUs (Intel Xeon).", "r²SCAN DFPT electron–phonon coupling with its ground state, Boltzmann resistivity and Eliashberg equations (8 atoms, 432 k-points, 16-point q-mesh, 8,192-point fine k- and q-mesh): 52 min on 60 vCPUs (Intel Xeon).", "Together these used 52 vCPU-hours."]}}